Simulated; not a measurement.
{"formula": "HfTi2C", "space_group": "Cmmm", "property": "Bader charges", "method": {"name": "r²SCAN, with Bader's analysis of the density", "program": "our DFT code", "known_error": "In our tests on over 100 crystals, our DFT code's and VASP's mean charges of an element differed by 0.01 e in the median, and by about 0.3 e at most, in perchlorates, where our DFT code's match a calculation with all the electrons."}, "notes": ["A Bader charge is not an oxidation state: in a salt it's usually smaller, and in an alloy it also counts how the atoms share the space.", "Our own script averages the atoms' charges, and gives any maximum of the density on a bond between two like atoms of a non-metal or metalloid to those atoms.", "Electrons between the atoms, as in an electride, count as an atom's unless the density has a maximum there.", "The values leave out spin–orbit coupling."], "structure": {"cell": {"a": 4.618, "b": 8.758, "c": 3.089}, "sites": [["Hf", "2a", 0, 0, 0], ["Ti", "4j", 0, 0.3387, 0.5], ["C", "2b", 0.5, 0, 0]], "relaxed_in": "r²SCAN", "starting_structure": "a calculated one from the Alexandria database"}, "values": {"mean_charges_e": {"Hf": 0.63, "Ti": 0.82, "C": -2.27}, "mean_basin_volumes_Å3": {"Hf": 19.9, "Ti": 14.2, "C": 14.2}}, "ground_state": {"method": "r²SCAN", "program": "our DFT code", "energy_above_hull_meV_per_atom": 77, "magnetic_order": "none"}, "run_times": {"this_property": ["Our DFT code, r²SCAN single point with Bader charges (4 atoms, 3,456 k-points): 27 s on 4 vCPUs (AMD EPYC)."]}}